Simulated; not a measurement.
{"material": "AlN with In on 16.7% of the cation sites, with the dopants in quasi-random arrangement 3, stress-free", "series": ["AlN with 8 In on cation sites, in a cell of 48 formula units, stress-free: the dopants' arrangement changes", "AlN with 8 X on cation sites, in a cell of 48 formula units, with the dopants in quasi-random arrangement 3, stress-free: the element X changes", "AlN with n In on cation sites, in a cell of 48 formula units, with the dopants in quasi-random arrangement 3, stress-free: the number n changes"], "method": "Plane-wave PAW DFT in our DFT code, with static nuclei, in a neutral periodic cell of 48 formula units, Al40In8N48. Structures were searched with the learned potential PET-MAD, which also proposed the steps, and relaxed on r²SCAN+rVV10's forces at the k-point (¼, ¼, ¼). Values in r²SCAN, PBEsol and LDA are each relaxed again in that functional, on its own lattice, and HSE06's are single points on the r²SCAN+rVV10 structures. Energies, gaps and charges are taken on four k-points that include Γ, after a search for lower electronic states, which also tries spin in the main method, and in the others if the gap is narrow. A gap is between the last filled and the first empty level there, a defect's included. The smooth cutoff is centred at 570 eV, or 510 eV in HSE06. The cell's size and c/a are free, and it keeps its hexagonal or cubic shape. The cations are in one fixed quasi-random arrangement. Coordinations are Hoppe's effective ones, with their weighted bond lengths. The layered structure is the wurtzite's own cell, relaxed with each column's mean buckling held at zero, so it needn't be a minimum. Rock salt and zinc blende have a quasi-random arrangement of their own. Two cells' levels are lined up by the mean electrostatic potential at their N atoms. There is no vibrational, surface or interface energy.", "known_errors": ["The checks against measurements give mean differences, for r²SCAN+rVV10 unless another method is named. Our marks were set beforehand. A value's is in brackets, and changes between compositions or stresses have to be within 50% of their size, with 80% going the right way.", "The lattice constant a, against AlScN and GaScN films: 0.8% off on 13 values (mark 1%); the changes are 31% off; 9 of 9 go the right way. This met our marks.", "The ratio c/a, against AlScN, AlBN, GaScN and ZnMgO films: 0.9% off on 20 values (mark 1.5%); the changes are 33% off; 12 of 12 go the right way. This met our marks.", "The HSE06 gap, against AlScN, AlBN, AlYN and ZnMgO films: 12% off on 13 values (mark 10%); the changes are 39% off; 7 of 8 go the right way. This missed our marks.", "The dopant's share past which rock salt is lower than wurtzite, against where it first appears in films: 33% off on 4 values (mark 25%). This missed our marks. It's 49% against 35 to 40% in AlScN, 37% against 58% in ZnMgO, and 19% against 30% in AlCrN.", "Other dopants weren't checked, nor the effects of vacancies or strain.", "VASP's r²SCAN+rVV10 differs by 1% on 7 energies (of 339 meV per formula unit on average).", "In undoped crystals, on 33 energies (of 350 meV per formula unit on average), the differences from the RPA are 3% for r²SCAN+rVV10, 5% for r²SCAN, 9% for PBEsol, 6% for LDA and 4% for HSE06.", "A doped cell's stress-free phases are searched twice, the second time harder. So a lower form may remain.", "Another quasi-random arrangement of the dopants changed 36 energies between phases by 5% on average, and 27 meV per formula unit at most."], "energy_over_the_wurtzite_phase_meV_per_formula_unit": {"layered hexagonal (held flat)": {"r²SCAN+rVV10": 301.8, "r²SCAN": 311.2, "PBEsol": 270.1, "LDA": 273.6, "HSE06": 302.4, "methods_agree_on_the_sign": "yes"}, "rock salt": {"r²SCAN+rVV10": 457.6, "r²SCAN": 501.8, "PBEsol": 378.4, "LDA": 374.4, "HSE06": 466.6, "methods_agree_on_the_sign": "yes"}, "zinc blende": {"r²SCAN+rVV10": 26.4, "r²SCAN": 26.9, "PBEsol": 23.5, "LDA": 22.9, "HSE06": 30.8, "methods_agree_on_the_sign": "yes"}}, "lowest_of_these": {"r²SCAN+rVV10": "wurtzite", "r²SCAN": "wurtzite", "PBEsol": "wurtzite", "LDA": "wurtzite", "HSE06": "wurtzite"}, "changes": {"from": "AlN with In on 16.7% of the cation sites, stress-free", "the wurtzite phase's own energy, in meV per formula unit": {"r²SCAN+rVV10": 7.3, "r²SCAN": 7.3, "PBEsol": 6.4, "LDA": 6.6, "HSE06": 7.2, "methods_agree_on_the_sign": "yes"}, "the layered hexagonal (held flat) phase's energy over the wurtzite phase's, in meV per formula unit": {"r²SCAN+rVV10": -10.5, "r²SCAN": -10.6, "PBEsol": -9.2, "LDA": -9.5, "HSE06": -10.2, "methods_agree_on_the_sign": "yes"}, "the rock salt phase's energy over the wurtzite phase's, in meV per formula unit": {"r²SCAN+rVV10": -11.8, "r²SCAN": -11.8, "PBEsol": -10.5, "LDA": -10.8, "HSE06": -11.5, "methods_agree_on_the_sign": "yes"}, "the zinc blende phase's energy over the wurtzite phase's, in meV per formula unit": {"r²SCAN+rVV10": -7.1, "r²SCAN": -7.1, "PBEsol": -6.1, "LDA": -6.3, "HSE06": -7.0, "methods_agree_on_the_sign": "yes"}, "the wurtzite phase's gap, in eV": {"r²SCAN+rVV10": -0.01, "r²SCAN": 0.0, "PBEsol": 0.0, "LDA": 0.0, "HSE06": 0.0, "methods_agree_on_the_sign": "too close to tell"}, "the wurtzite phase's last filled and first empty levels, in eV": {"HSE06": [-0.01, -0.01]}}, "phases": {"wurtzite": {"search": "PET-MAD relaxed 51 starts, of which 51 kept this phase, and r²SCAN+rVV10 refined 2.", "r²SCAN+rVV10": {"a_A": 3.173, "c_A": 5.1, "c_over_a": 1.607, "mean_u": 0.3806, "least_and_most_buckling_of_a_column_A": [0.4, 0.7], "volume_per_cation_site_A3": 22.24, "by_element": {"Al": {"coordination": 4.0, "bond_A": 1.901, "bader_charge_e": 2.5}, "In": {"coordination": 4.0, "bond_A": 2.11, "bader_charge_e": 1.55}, "N": {"coordination": 3.8, "bond_A": 1.918, "bader_charge_e": -2.34}}}, "r²SCAN": {"a_A": 3.178, "c_A": 5.109}, "PBEsol": {"a_A": 3.18, "c_A": 5.112}, "LDA": {"a_A": 3.154, "c_A": 5.072}, "gap_eV": {"r²SCAN+rVV10": 3.41, "r²SCAN": 3.42, "PBEsol": 2.84, "LDA": 3.05, "HSE06": 4.2}}, "layered hexagonal (held flat)": {"r²SCAN+rVV10": {"a_A": 3.357, "c_A": 4.328, "c_over_a": 1.289, "mean_u": 0.5, "least_and_most_buckling_of_a_column_A": [0.0, 0.0], "volume_per_cation_site_A3": 21.11, "by_element": {"Al": {"coordination": 4.4, "bond_A": 1.95, "bader_charge_e": 2.52}, "In": {"coordination": 4.7, "bond_A": 2.141, "bader_charge_e": 1.66}, "N": {"coordination": 4.3, "bond_A": 1.971, "bader_charge_e": -2.37}}}, "r²SCAN": {"a_A": 3.36, "c_A": 4.34}, "PBEsol": {"a_A": 3.367, "c_A": 4.334}, "LDA": {"a_A": 3.341, "c_A": 4.293}, "gap_eV": {"r²SCAN+rVV10": 2.71, "r²SCAN": 2.71, "PBEsol": 2.17, "LDA": 2.39, "HSE06": 3.47}, "last_filled_and_first_empty_levels'_shifts_from_the_wurtzite_phase_eV": {"HSE06": [0.99, 0.26]}}, "rock salt": {"search": "PET-MAD relaxed 51 starts, of which 51 kept this phase, and r²SCAN+rVV10 refined 2.", "r²SCAN+rVV10": {"a_A": 4.162, "volume_per_cation_site_A3": 18.02, "by_element": {"Al": {"coordination": 5.8, "bond_A": 2.048, "bader_charge_e": 2.53}, "In": {"coordination": 5.9, "bond_A": 2.191, "bader_charge_e": 1.74}, "N": {"coordination": 5.7, "bond_A": 2.065, "bader_charge_e": -2.4}}}, "r²SCAN": {"a_A": 4.167}, "PBEsol": {"a_A": 4.171}, "LDA": {"a_A": 4.136}, "gap_eV": {"r²SCAN+rVV10": 4.26, "r²SCAN": 4.23, "PBEsol": 3.42, "LDA": 3.5, "HSE06": 4.92}, "last_filled_and_first_empty_levels'_shifts_from_the_wurtzite_phase_eV": {"HSE06": [0.6, 1.32]}}, "zinc blende": {"search": "PET-MAD relaxed 51 starts, of which 51 kept this phase, and r²SCAN+rVV10 refined 2.", "r²SCAN+rVV10": {"a_A": 4.464, "volume_per_cation_site_A3": 22.24, "by_element": {"Al": {"coordination": 4.0, "bond_A": 1.9, "bader_charge_e": 2.49}, "In": {"coordination": 4.0, "bond_A": 2.118, "bader_charge_e": 1.52}, "N": {"coordination": 3.8, "bond_A": 1.918, "bader_charge_e": -2.33}}}, "r²SCAN": {"a_A": 4.47}, "PBEsol": {"a_A": 4.473}, "LDA": {"a_A": 4.438}, "gap_eV": {"r²SCAN+rVV10": 3.18, "r²SCAN": 3.19, "PBEsol": 2.63, "LDA": 2.83, "HSE06": 3.95}, "last_filled_and_first_empty_levels'_shifts_from_the_wurtzite_phase_eV": {"HSE06": [0.02, -0.24]}}}, "r²SCAN+rVV10_structure_of_the_wurtzite_phase": {"cell_A": [[9.519, 0.0, 0.0], [0.0, 10.992, 0.0], [0.0, 0.0, 10.201]], "fractional_positions": {"Al": "0.0003 0.9999 0.9962; 0.1629 0.2492 0.9989; 0.9996 0.1654 0.2476; 0.1653 0.4113 0.2480; 0.9954 0.9995 0.5044; 0.1634 0.2533 0.4977; 0.0018 0.1656 0.7495; 0.1651 0.4141 0.7491; 0.0037 0.5005 0.9949; 0.1598 0.7478 0.9918; 0.9992 0.6650 0.2489; 0.0013 0.5001 0.5036; 0.1576 0.7458 0.5101; 0.9982 0.6652 0.7503; 0.1646 0.9172 0.7554; 0.3315 0.0075 0.9971; 0.4977 0.2576 0.9948; 0.3338 0.1760 0.2441; 0.4965 0.4181 0.2478; 0.4997 0.2570 0.5042; 0.3315 0.1709 0.7544; 0.4989 0.4179 0.7495; 0.3275 0.4919 0.9953; 0.5048 0.9202 0.2530; 0.3290 0.4935 0.5040; 0.3278 0.6621 0.7513; 0.4984 0.9188 0.7540; 0.8384 0.2535 0.9904; 0.6731 0.0019 0.5071; 0.8383 0.2493 0.5099; 0.6663 0.1707 0.7456; 0.8349 0.4175 0.7497; 0.6672 0.4982 0.9945; 0.8415 0.7452 0.9996; 0.6714 0.6672 0.2501; 0.8350 0.9111 0.2539; 0.6696 0.4968 0.5046; 0.8385 0.7472 0.4990; 0.6720 0.6644 0.7517; 0.8368 0.9128 0.7466", "In": "0.1662 0.9206 0.2458; 0.3304 0.0089 0.5036; 0.4990 0.7457 0.9974; 0.3268 0.6589 0.2509; 0.5049 0.7465 0.5033; 0.6745 0.0039 0.9955; 0.6670 0.1670 0.2552; 0.8332 0.4214 0.2499", "N": "0.9811 0.0068 0.1822; 0.1627 0.2468 0.1876; 0.9994 0.1647 0.4394; 0.1623 0.4164 0.4382; 0.9999 0.0005 0.6911; 0.1659 0.2492 0.6867; 0.0013 0.1645 0.9354; 0.1630 0.4112 0.9357; 0.0170 0.5067 0.1818; 0.1500 0.7446 0.1740; 0.0000 0.6632 0.4390; 0.1502 0.9072 0.4533; 0.0017 0.5002 0.6910; 0.1636 0.7506 0.6968; 0.9995 0.6631 0.9347; 0.1672 0.9179 0.9441; 0.3518 0.0124 0.1858; 0.4909 0.2600 0.1807; 0.3337 0.1892 0.4310; 0.5015 0.4207 0.4394; 0.3311 0.0032 0.7101; 0.4966 0.2520 0.6909; 0.3311 0.1732 0.9408; 0.4985 0.4210 0.9349; 0.3299 0.4798 0.1811; 0.5112 0.7568 0.2076; 0.3146 0.6572 0.4587; 0.5153 0.9276 0.4363; 0.3313 0.4961 0.6908; 0.4999 0.7483 0.7141; 0.3141 0.6538 0.9366; 0.4860 0.9263 0.9337; 0.6719 0.9844 0.2002; 0.8481 0.2454 0.1742; 0.6686 0.1706 0.4651; 0.8359 0.4133 0.4595; 0.6680 0.9992 0.6956; 0.8373 0.2503 0.6952; 0.6664 0.1872 0.9315; 0.8366 0.4189 0.9387; 0.6486 0.5090 0.1806; 0.8360 0.7470 0.1893; 0.6868 0.6545 0.4352; 0.8341 0.9148 0.4437; 0.6660 0.4991 0.6915; 0.8341 0.7478 0.6858; 0.6860 0.6588 0.9351; 0.8518 0.9047 0.9306"}}, "run_times": ["one phase's search with PET-MAD, and its r²SCAN+rVV10 relaxations in our DFT code, 6 runs (96 atoms): 84 to 236 s each on 8 vCPUs (AMD EPYC, Intel Xeon).", "one route's r²SCAN+rVV10 relaxations and elastic bands in our DFT code, with starts and steps from PET-MAD (96 atoms): 444 s on 8 vCPUs (AMD EPYC).", "r²SCAN+rVV10 single points in our DFT code, with a search for lower electronic states and Bader charges (96 atoms): 568 s on 8 vCPUs (Intel Xeon).", "the phases, bands and saddle relaxed again in r²SCAN, in our DFT code, with steps from PET-MAD (96 atoms): 721 s on 8 vCPUs (Intel Xeon).", "r²SCAN single points in our DFT code, with a search for lower electronic states (96 atoms): 136 s on 8 vCPUs (Intel Xeon).", "the phases, bands and saddle relaxed again in PBEsol, in our DFT code, with steps from PET-MAD (96 atoms): 644 s on 8 vCPUs (Intel Xeon).", "PBEsol single points in our DFT code, with a search for lower electronic states (96 atoms): 163 s on 8 vCPUs (Intel Xeon).", "the phases, bands and saddle relaxed again in LDA, in our DFT code, with steps from PET-MAD (96 atoms): 361 s on 8 vCPUs (Intel Xeon).", "LDA single points in our DFT code, with a search for lower electronic states (96 atoms): 76 s on 8 vCPUs (Intel Xeon).", "HSE06 single points in our DFT code, with a search for lower electronic states (96 atoms): 1,296 s on 16 vCPUs (Intel Xeon)."]}